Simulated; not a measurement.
{"formula": "La3Mn4Sn4", "space_group": "Immm", "property": "altermagnetism and spin splitting", "method": {"name": "r²SCAN", "program": "dft", "known_error": "Its classing of a given order agreed with a second analysis for all 137 antiferromagnets in our tests, so it is as sure as the calculated order and structure."}, "notes": ["The values leave out spin–orbit coupling.", "The remaining notes are on the crystal's structure and ground state.", "r²SCAN can give a metal moments that are too large, or that the real one lacks, and can choose the wrong order.", "r²SCAN's large moments on Mn made several metals' volumes over 5% too large in our tests."], "values": {"is_altermagnet": false, "largest_spin_moment_within_a_sphere_μB": 4.05, "best_other_order_less_best_altermagnet_meV_per_magnetic_atom": -115}, "structure": {"cell": {"a": 4.711, "b": 7.553, "c": 15.347}, "sites": [["La", "2a", 0, 0, 0], ["La", "4j", 0.5, 0, 0.3733], ["Mn", "8l", 0, 0.3156, 0.3273], ["Sn", "4h", 0, 0.1954, 0.5], ["Sn", "4i", 0, 0, 0.2177]], "relaxed_in": "r²SCAN", "starting_structure": "a calculated one from the Open Quantum Materials Database"}, "ground_state": {"method": "r²SCAN", "program": "dft", "energy_above_hull_meV_per_atom": 0, "magnetic_order": "antiferromagnetic"}, "notes_on_the_results": {"notes": ["In the calculated order, spins are parallel out to 2.79 Å, and opposed in all of the Mn–Mn pairs at 3.49 Å and in none at 4.71 Å. The real crystal's pattern can be another.", "It isn't an altermagnet, since an inversion takes one spin's atoms to the other's, which makes the two spins' bands the same at every k-point. Of the orders that were searched, the best altermagnet lies 115 meV per Mn higher. That compares the best order of each sort on the structure and k-points of the search's rougher runs, and so leaves out what each gains by relaxing."]}}